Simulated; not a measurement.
{"formula": "Ce3Al", "space_group": "P6_3/mmc", "property": "a calculation that gave no result", "of": "the elastic constants, and the bulk, shear and Young's moduli, in a hybrid", "method": {"name": "small strains in a hybrid, starting from the crystal as relaxed in r²SCAN0", "program": "dft", "in_general": "The crystal is strained slightly along each independent direction, in the hybrid that relaxed it and its own magnetic order. Each cell's atoms are relaxed on a coarse k-mesh, and r²SCAN's change of stress on a fine one corrects for that, except in a magnetic or correlated insulator, or where a strain nearly closes r²SCAN's gap. The moduli are Hill's means at 0 K. The DFT code relaxes the crystal and each strained cell's atoms, and gives the stresses. Our own scripts combine them and fit the constants."}, "notes": ["Its times may leave out other runs that it had begun."], "structure": {"cell": {"a": 7.197, "c": 5.446}, "sites": [["Ce", "6h", 0.818, 0.636, 0.25], ["Al", "2c", "1/3", "2/3", 0.25]], "relaxed_in": "r²SCAN0", "starting_structure": "a measured one from the Crystallography Open Database"}, "notes_on_the_results": {"notes": ["The electrons did not reach self-consistency."]}, "run_times": {"this_calculation": ["r²SCAN relaxation in a fixed cell for the elastic constants, 3 runs (8 atoms, 1,300 k-points, spin-polarised): from 94 s to 2.2 min (both of those: 3 steps) on 16 vCPUs (AMD EPYC), summing to 5.8 min.", "r²SCAN relaxation in a fixed cell for the elastic constants, with its SCF unconverged, 7 runs (8 atoms, 1,300 k-points, spin-polarised): from 5.4 min to 24 min on 16 vCPUs, summing to 88 min.", "Together these used 25 vCPU-hours."]}}